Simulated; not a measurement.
{"property": "adsorption energy", "adsorbate": "H", "adsorbate_name": "hydrogen atom", "adsorbate_formula": "H", "surface": "bare monoclinic HfO₂(-111)", "series": ["Adsorption of single atoms on bare monoclinic HfO₂(-111), changing the element", "Adsorption of H on bare oxides, changing the oxide", "Adsorption of H on bare HfO₂, changing its form and face", "Adsorption of H on monoclinic HfO₂(-111), changing how the surface is ended"], "definition": "The energy of the slab with one adsorbate, less those of the relaxed clean slab and the free adsorbate, so that a negative one means binding. It has no zero-point, thermal or spin–orbit term.", "method": "Plane-wave PAW DFT, with a dipole correction and Gaussian smearing of 0.01 eV, extrapolated to none. r²SCAN+rVV10 relaxed the slabs at a cutoff of 570 eV with the Γ point. rev-vdW-DF2, RPBE-D3, HSE06-D3 and ωB97M-V are self-consistent single points on those structures, at 510 eV (570 for ωB97M-V). D3 is the dftd3 library's, with zero damping for RPBE and Becke–Johnson damping for HSE06. The free adsorbate is in a box, at Γ. The DFT code's cutoffs are the middle of a smooth edge, and its single points have its search for lower electronic states. Its runs with the adsorbate are spin-polarised, with the total moment held.", "slab": "The slab was cut from the bulk crystal, with 3 trilayers, of which the lowest is held. Its back is bare and relaxed. Its cell has 72 O and 36 Hf, and one adsorbate on one side, which is 0.76 per nm².", "search": "The learned potential PET-MAD with D3 proposed poses from 64 starts and 8 further moves. DFT took a few steps in 7 trials, and went on to relax 2. The search didn't look for reactions with the surface or for sites beneath it, which may lie lower. Starts were put in contact, so a barrier may lie between the gas and a structure here.", "known_errors": "Against 25 measured energies of small molecules on bare MgO, TiO₂ and ZnO, r²SCAN+rVV10 passed our check. It missed them by 0.12 eV on average (20% of their mean), always binding too strongly, and changes between like cases by 0.08 eV (23%). The other methods' errors in the energies were 9% in rev-vdW-DF2, 17% in RPBE-D3, 24% in HSE06-D3 and 19% in ωB97M-V. None of those adsorbates was a radical or a reactive fragment, so this case counts as unchecked. In 76 adsorptions of molecules on silicon and, less often, its oxide and nitride, mostly weak ones, the mean differences from our values corrected to CCSD(T) were 8% (0.05 eV) for r²SCAN+rVV10, 10% for rev-vdW-DF2, 12% for ωB97M-V, 15% for RPBE-D3 and 17% for HSE06-D3. In 70 random cases, two searches that were at least as thorough as this one differed by over 0.05 eV in five (by up to 1.2 eV, or about 50%), and in a sixth only one of them found a minimum with the molecule whole. So a lower structure is missed in a few per cent or more. In 25 cases, 1.3 to 2 times the area moved the energy by 0.02 eV on average (1%), and 0.19 at most. In 27 cases on nine crystalline faces, a slab half as thick again moved it by 0.01 eV on average (1%) and 0.08 at most, but on rutile TiO₂(110) the thickness moved it by up to 0.3 eV (12%).", "adsorption_energy_eV": {"r²SCAN+rVV10": -1.28, "rev-vdW-DF2": -1.32, "RPBE-D3": -1.15, "HSE06-D3": -1.22, "ωB97M-V": -1.13}, "agreement": "The 5 functionals agree on the sign. They span 0.19 eV, or 15% of r²SCAN+rVV10's value.", "the_same_from_half_of_H2_eV": {"r²SCAN+rVV10": 1.06, "rev-vdW-DF2": 1.11, "RPBE-D3": 1.13, "HSE06-D3": 1.05, "ωB97M-V": 1.23}, "in_r²SCAN+rVV10": {"geometry": {"about": "A bond here is a distance within 0.4 Å of the sum of two covalent radii, or 0.3 Å with H.", "binding": "It is bonded to 1 O of the surface.", "bonds_to_the_surface": {"adsorbate H to surface O (which had bonds to 2 Hf)": {"ang": [0.96], "bond_index_ICOBI": [0.79]}}, "height_of_its_lowest_H_over_the_outermost_O_ang": 0.7, "largest_move_in_the_slab_but_for_H_ang": {"O": 0.37}, "shortest_distance_to_its_periodic_images_ang": 11.87}, "parts_of_the_energy_eV": {"straining_the_slab": 1.88, "joining_the_two_in_those_shapes": -3.16}, "rVV10's_term_within_the_whole_eV": -0.07, "bader_charges_e": {"net_on_the_adsorbate's_atoms": 0.58, "at_its_closest_bonds_before_and_after": {"surface O (which had bonds to 2 Hf)": [-1.25, -1.28]}}, "shift_of_the_vacuum_level_on_adsorption_eV": -0.19, "moments_muB": {"free_adsorbate": 1.0, "clean_slab": 0.0, "slab_with_the_adsorbate": 1.0, "of_which_on_the_adsorbate_by_hirshfeld": 0.0, "largest_on_an_atom_of_the_slab": {"Hf": 0.4}}, "vibrations": {"about": "Harmonic and unscaled. The slab is fixed. Modes against the surface are rough, and those under 100 cm⁻¹ aren't listed.", "adsorbed_per_cm": [3704, 787, 419], "change_of_zero_point_energy_on_adsorption_eV": 0.3}, "other_relaxed_structures": [{"binding": "It is bonded to 1 O of the surface.", "closest_bonds": ["adsorbate H to surface O (which had bonds to 2 Hf), 0.96 Å"], "energy_from_the_same_zero_eV": -1.24}], "structure": {"about": "In Å, from the slab's nearest atom, with z along the outward normal.", "cell_ang": [[11.87, 0.0, 0.0], [-4.945, 11.033, 0.0], [0.0, 0.0, 26.0]], "adsorbate": ["H -0.20 -0.70 0.62"], "nearest_atoms_of_the_slab": ["O 0.00 0.00 0.00", "O -0.08 -2.48 -1.15", "Hf 1.12 -0.89 -1.67", "Hf -1.69 0.89 -1.03", "O -2.59 -1.09 -0.73", "O -0.62 0.06 -2.55", "O 2.89 -0.94 -0.58", "Hf -2.14 -3.07 -1.27", "O -0.27 2.50 -1.05", "O 2.05 1.06 -2.06"]}}, "orbital_levels_from_the_vacuum_eV": {"about": "A thin slab's edges differ from a thick crystal's, and may be those of either face. An empty level within 1.2 eV of the vacuum is left out.", "r²SCAN+rVV10": {"clean_slab_over_the_whole_zone": {"highest_filled": -6.84, "lowest_empty": -2.36}, "free_adsorbate": {"highest_filled": -7.98}, "clean_slab_on_the_mesh": {"highest_filled": -6.86, "lowest_empty": -2.3}, "with_the_adsorbate_on_the_mesh": {"highest_filled": -3.16, "lowest_empty": -2.18, "shares_of_those_on_the_adsorbate": [0.0, 0.01]}}, "HSE06": {"clean_slab_over_the_whole_zone": {"highest_filled": -7.52, "lowest_empty": -1.91}, "free_adsorbate": {"highest_filled": -8.71}, "with_the_adsorbate_on_the_mesh": {"highest_filled": -3.24, "lowest_empty": -1.81, "shares_of_those_on_the_adsorbate": [0.0, 0.03]}}}, "runs_below": "They are those on the slab with its adsorbate, and any that ran out of memory. The references' had like inputs, and are left out with their warnings. The first steps were stopped after six on purpose, which the DFT code can call a failure.", "run_times": ["search for poses with the learned potential PET-MAD-S 1.6.0 and D3 (109 atoms): 603 s on 16 vCPUs (AMD EPYC).", "r²SCAN+rVV10 first steps from several poses in the DFT code, 2 runs (109 atoms): 662 to 962 s each on 8 vCPUs (AMD EPYC).", "r²SCAN+rVV10 relaxation, 2 runs (109 atoms): 419 to 435 s each on 8 vCPUs (AMD EPYC).", "r²SCAN+rVV10 forces at displaced structures, for vibrations, in the DFT code (109 atoms): 684 s on 8 vCPUs (AMD EPYC).", "r²SCAN+rVV10 single point, 2 runs (109 atoms): 262 to 503 s each on 8 vCPUs (AMD EPYC).", "rev-vdW-DF2 and RPBE single points (109 atoms): 256 s on 8 vCPUs (AMD EPYC).", "HSE06 single point (109 atoms): 39 s on one H200.", "ωB97M-V single point (109 atoms): 75 s on one H200."]}